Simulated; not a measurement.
{"formula": "PbNiF6", "space_group": "R-3", "property": "Raman spectrum", "method": {"name": "harmonic modes at Γ, from force constants by displacements in r²SCAN+U, and Raman tensors by perturbation theory in PBEsol, with Placzek's formula for a powder's areas at 532 nm and 300 K, off resonance", "program": "The DFT code, with our own scripts for the modes, their symmetries and their areas", "known_error": "In our tests on 11 magnets with a gap, ten of them with a U, half of 62 measured Raman lines were met within 1.2%, and nine in ten within 3.8%."}, "notes": ["Strongest means of largest area. Widths aren't calculated, and a narrow line may stand taller.", "At third order the DFT code takes a magnet only in a GGA without a U, whose gap is usually far too narrow, and the response may then be several times too large. So the lines' areas, the permittivity and any longitudinal frequency are unsettled, and nothing that rests on them counts as a value.", "Only a few kinds of bond are examined in naming a mode's motion, so it may also stretch others.", "The magnetic order has less symmetry than the atoms, and the modes are averaged over its domains, so any splitting that it causes is left out.", "Scattering by magnons is left out.", "The vibrations are calculated without spin–orbit coupling, which can shift them with such heavy atoms.", "The remaining notes are on the crystal's structure and ground state.", "In our tests on five chlorides and bromides, the gap in r²SCAN with a U was up to 1.5 eV too narrow. We have tested no fluoride, whose gap may be several eV too narrow.", "r²SCAN+U can choose the wrong magnetic order, or give one to a crystal that really has none."], "caution": "Some of these results are doubtful; see the notes after them.", "values": {"lines_allowed_by_symmetry": 6, "strongest_line_cm-1": null, "strongest_line_percent_of_area": null, "strongest_line_efficiency_1e-9_per_cm_per_sr": null, "total_efficiency_1e-9_per_cm_per_sr": null, "lines": [{"frequency_cm-1": 136, "symmetry": "Eg", "area_percent_of_strongest": null, "kinetic_energy_and_motion": "F 100%"}, {"frequency_cm-1": 232, "symmetry": "Ag", "area_percent_of_strongest": null, "kinetic_energy_and_motion": "F 100%"}, {"frequency_cm-1": 240, "symmetry": "Ag", "area_percent_of_strongest": null, "kinetic_energy_and_motion": "F 100%"}, {"frequency_cm-1": 271, "symmetry": "Eg", "area_percent_of_strongest": null, "kinetic_energy_and_motion": "F 100%"}, {"frequency_cm-1": 418, "symmetry": "Eg", "area_percent_of_strongest": null, "kinetic_energy_and_motion": "F 100%; stretches Pb–F"}, {"frequency_cm-1": 535, "symmetry": "Ag", "area_percent_of_strongest": null, "kinetic_energy_and_motion": "F 100%; stretches Pb–F and Ni–F"}], "optical_modes_by_where_symmetry_allows_them": {"Raman": "3Ag + 3Eg", "infrared": "4Au + 4Eu"}, "mean_electronic_permittivity_in_PBEsol": null}, "structure": {"cell": {"a": 5.115, "c": 14.218}, "sites": [["Pb", "3a", 0, 0, 0], ["Ni", "3b", 0, 0, 0.5], ["F", "18f", 0.0096, 0.3573, 0.2485]], "relaxed_in": "r²SCAN+U (U = 2.4 eV on Ni)", "starting_structure": "a measured one from the Crystallography Open Database"}, "ground_state": {"method": "r²SCAN+U", "program": "dft", "energy_above_hull_meV_per_atom": 0, "magnetic_order": "antiferromagnetic"}, "notes_on_the_results": {"notes": ["By the unsettled areas, the line of largest area, at 535 cm⁻¹ and of symmetry Ag, has an efficiency of 54163 × 10⁻⁹ per cm and steradian, and 92% of the area of all the lines. Together, they have 58719 × 10⁻⁹ per cm and steradian.", "In the vibration at 535 cm⁻¹, with the largest move of an atom taken as 0.1 Å, the first-order changes of length include +0.09 Å for Ni–F (1.99 Å long) and −0.10 Å for Pb–F (2.08 Å long).", "The Raman tensors hadn't quite settled with the k-points and the real-space grids. The DFT code bounds their error by 15% of the largest entry, and a strength goes as their square.", "With a least direct gap of only 0.56 eV in PBEsol, the Raman strengths are rough, and in our test a gap of 1.2 eV gave ZnO the wrong strongest line. They grow fast as a gap narrows, so any error in the gap shows in them, and a laser of 2.33 eV that is near the real gap, or above it, gives other strengths, by resonance.", "A separate calculation of its harmonic spectrum, by frozen waves, found no imaginary mode at its own wavevectors."]}, "run_times": {"this_property": ["r²SCAN+U finite-difference Γ-point phonons with their ground state (16 atoms, 72 k-points, spin-polarised): 8.5 min on 16 vCPUs (AMD EPYC).", "PBEsol single point (16 atoms, 48 k-points, spin-polarised): 27 s on 4 vCPUs (Intel Xeon).", "PBEsol single point (16 atoms, 168 k-points, spin-polarised): 5 s on 16 vCPUs (AMD EPYC).", "PBEsol DFPT Raman tensors and χ⁽²⁾ with their ground state (16 atoms, 60 k-points, 144-point k-mesh for the field's response in a reduced basis, spin-polarised): 37 min on 16 vCPUs (Intel Xeon).", "PBEsol single point with band energies, 2 runs (16 atoms, 168 k-points, spin-polarised): 19 s (bands at 25 k-points) and 29 s (bands at 309 k-points) on 16 vCPUs (Intel Xeon).", "Together these used 12 vCPU-hours."]}}